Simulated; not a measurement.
{"film": "Ru", "face": "Ru(0001)", "precursor": "Ru(Me-amd)2(CO)2", "co_reactants": ["O3"], "abbreviations": {"HMe-amd": "N,N'-dimethylacetamidine, C4H10N2", "Me-amd": "N,N'-dimethylacetamidinate, C4H9N2"}, "about": "A calculated cycle of thermal atomic layer deposition (ALD), in growth on one face of the film itself, so it says nothing of nucleation on another material. Its values are calculated, and use a measurement only where they say so. The precursor and the process may never have been tried, and volatility wasn't calculated. * marks an adsorbed species, (g) a gas and (s) a solid. Formulas show which atoms are joined, and no multiple bonds.", "caveat": "In rev-vdW-DF2's tests of this slab with Cl, CO and an adatom, a finer k-mesh than the energies' moved an energy of adsorption by up to 0.01 eV (0.5%), a wider cell (where the site was the same) by 0.01 eV (0.6%), and more held layers by 0.07 eV (3.3%), where the percentages are of those energies' mean size.", "series": ["Thermal ALD on Ru(0001) with O3, in which the metal's precursor changes", "Thermal ALD on Ru(0001) from Ru(Me-amd)2(CO)2, in which the co-reactant changes", "Thermal ALD from Ru(Me-amd)2(CO)2 and O3, in which the film or its face changes"], "conditions": "Ru(Me-amd)2(CO)2 at 10 Pa for 2 s, then O3 at 100 Pa for 10 s, each followed by 5 s in vacuum.", "method": {"slab": "The slab was cut from the crystal at rev-vdW-DF2's lattice (a = 2.711, c = 4.276 Å), and is 6.4 Å thick, with its lowest 50% of atoms held.", "dft": "Plane-wave PAW DFT in our DFT code. Each adsorbed fragment and each step was calculated alone on a slab about 11 to 14 Å wide. Learned potentials proposed poses and paths, and rev-vdW-DF2 gave the structures and the adsorbates' harmonic vibrations. r²SCAN+rVV10, optB88-vdW and RPBE are single points on those. optB88-vdW is close kin to rev-vdW-DF2, so their agreement shows little. RPBE has no dispersion, and can leave a molecule unbound on those structures, which acts as a false barrier to its landing, so its kinetics means little for bulky precursors.", "network": "The steps were listed by rule: the loss of each ligand, the scissions of small fragments, chosen transfers of H and of ligands, and the ways to volatile products. A step outside that list may be faster. A metal complex or silane that any of our cycles doses is taken only in the pose in which it lands, even where a step makes it on the face. Some have a form that is lower by 0.2 to about 2 eV, so such a step can be far too slow. A larger ligand breaks down only by the one or two routes that a rough search with the learned potential PET-MAD found easiest, and takes H in one order. That choice matters: for one Ru precursor, adding other cycles' carbon fragments cut the growth 7 to 600 times, and the precursor's own deposition thousands of times.", "rates": "Harmonic transition-state theory, on the adsorbates' own modes less a saddle's lowest, with those under 50 cm⁻¹ raised to that, and ideal gases with their full entropy. There's no tunnelling, and equivalent paths count once. Diffusion and a molecule's landing in its adsorbed state are assumed to have no barrier. An atom joins or leaves a solid, with no barrier, as a bare adatom. On a flat face a lone one usually lies well above the solid, so the last ligand may leave more easily at a real step or island. A metal atom can also do so with one of the face's O, as at a kink, and in a further run with one halogen. Either can give etching, which may or may not be real. Where DFT's layers of a compound film's own elements, or of Al or Zn, gather into islands, atoms also pass straight between those and the solids, which can speed etching as well as growth, though a step's values are a lone adatom's. Other atoms first have to leave theirs.", "simulation": "Our own mean-field rate equations, with 15 sites a nm² and nothing fitted to measurements, ran from the clean face for up to 100 cycles. Residues can go on building up for thousands, so even a growth that isn't marked as still changing may later fall, or stop. By-products never return, one with a metal, Si or B but no C or H leaves no faster than its vapour pressure in that functional allows (where it isn't also a reactant, and the calculated solids and 100 Pa of O2 can make it up; RPBE's is often many powers of ten above the others', and can give false etching), and the face keeps its structure. In a cycle, residues stay on top and block the face, and a solid that their chemical potentials favour is only noted. The precursor was also run by itself, on the steps that all its cycles on this face share, and once more with its metal's carbides, nitrides, oxides and phosphides free to grow and one atomic layer of the film within reach. Any carbon of its own can also become graphite, with no barrier, in a third such run, and in no other. In those three its own O, and its N except on a nitride, are crowded as its other fragments are. No other solid has a surface of its own, so the model can miss the growth of an oxide that ends a real window. The cycles ended sooner only where they repeated exactly, or were very slow to integrate. Any others are marked as still changing if their deposit varied by over 5% plus 0.005 atoms a nm² in the last 30, unless they swing. A swing's mean can depend on the time steps. Bare foreign adatoms that are under 1e-20 a site name no solid, unless the face also holds islands of them, or bare carbon chains.", "crowding": "A fragment's binding weakens as in DFT's layers of it, or of one with the same two or more atoms other than H, and steeply beyond the densest, which a small cell can make too sharp for a large ligand. Any other, and NH3, is raised by the layer's spreading pressure times its van der Waals footprint, and if it's volatile by at most its binding. Any attraction in DFT's layers is left out, unless single atoms gather into islands. A gas with a calculated vapour pressure counts as volatile above 1e-4 Pa, a sharp switch that can itself start or stop the growth. Only this cycle's own layers lend their curves, so another cycle on this face may crowd the same fragment differently. A molecule that may lie on top of the layer takes almost no room, so one that evaporates slowly can pile up past a layer. A metal complex's saddle is raised as its reactants are, and any other by the mean of its two sides. There are no hydrogen bonds between unlike species, so NH3 and H2O are hindered too much. In 5678 of our rev-vdW-DF2 calculations of a fragment or a saddle in a layer of another, made after this rule was chosen, the mean rise was 0.52 eV, and 0.80 eV by this rule, whose mean error was 0.50 eV (77% of the rises' mean size). 40% of those layers were of O, CO, Cl or F, and 75% on pure metals. A full layer can jam, since a step's products need their whole size in it, which can give a false lack of growth. Growth can be very sensitive to those sizes: making one residue 7% smaller cut one cycle's a hundredfold, and giving fragments that differ only in H their own sizes, in place of one, moved some onsets by over 200 K, in several functionals alike. The model also assumes that H crowds only H, that bare metal atoms crowd only each other, that a co-reactant's own O, N, halogen, Si, B, Al or Zn species crowd only each other (but for O beside a halide or oxide precursor), and that all the rest crowd each other. In DFT's layers those groups do crowd each other. The assumption stands in for a real layer's defects and for reactions on top of it, so the groups' amounts can add up to more than a real face holds. One further run has a single group. Where a layer was calculated in two cells, and its lone fragment binds more strongly in the wider one than in the narrower, that gain counts as part of the crowding here, also for the fragments that take its curve, and so isn't in the printed steps."}, "checks_against_measurements": ["This model missed our pass mark against published processes (70% of each outcome right, and temperatures within 50 K, better than guessing their median and 75% in order). So did an earlier version, whose cases guided its changes. It ran at its own doses, on flat faces, and is fitted to no case, but wasn't built blind to any. Growth counted, self-limited or not, at any temperature that the paper tried, unless one foreign solid stayed favoured. The figures are rev-vdW-DF2's. Its new cases are too few for a pass. Of 6 processes that grew the metal, it grew it in 3, but all of those are just old cases with one more dose. In 6 that grew an oxide or a nitride, it grew no metal, but nothing else either. For 7 precursors, its temperatures of decomposition were a mean 219 K from the published ones (42% of the absolute temperature; +162 K with its sign), or 120 K (23%; +40 K) if their carbon can become graphite, against 85 K for guessing their median. Many of the published ones are only upper bounds, and one is disputed. On the old cases, which are no test of the changes, it grew the metal in 19 of the 24 that did (RPBE in 4, and rev-vdW-DF2 in 2 if every adsorbate crowds every other), and wrongly in 3 of the 11 that didn't. It was off by 78 K (16%; +58 K) in 18 lowest reported temperatures of growth, against 47 K for guessing, and by 267 K (50%; +255 K) in 8 of decomposition, or 126 K (24%; +37 K) with graphite, against 86 K. Temperatures outside 50 to 650 °C count as those ends, and without graphite 9 of the 15 precursors didn't decompose below 650 °C. Most of the processes that grew the metal burn the ligands of Ru, Rh or Ir, and none confirms the model's growth from a chloride, or of a silicide or an aluminide.", "Against the tabulated enthalpies of 26 whole reactions of 12 precursors (halides, carbonyls and RuO₄), for each molecule of precursor, the mean absolute error was 1.57 eV (47% of the mean size) in rev-vdW-DF2, 1.59 (47%) in r²SCAN+rVV10, 1.94 (57%) in optB88-vdW and 1.76 (52%) in RPBE. Every one was too far uphill in every method, so the methods' spread doesn't show this error. VASP repeated three of them in all but RPBE, and was a further 0.05 to 0.36 eV uphill (2% to 13% of the error). In rev-vdW-DF2, 93 differences between them of over 0.3 eV (5.1 on average) were 15% off, and 95% had the right sign. So rev-vdW-DF2 missed our pass mark (0.5 eV and 15%). For 3 that burn two precursors' ligands, the mean absolute error was 5.53 eV (8.9% of the mean size) in rev-vdW-DF2, 4.46 (7.1%) in r²SCAN+rVV10, 5.67 (9.1%) in optB88-vdW and 4.88 (7.8%) in RPBE. So rev-vdW-DF2 missed our pass mark (the same).", "Against 15 barriers of small molecules on Ru, Rh, Ir and NiAl, derived from measurements (three are those of functionals that match molecular beams, one of them RPBE), the mean absolute error was 0.41 eV (46% of the mean size) in rev-vdW-DF2, 0.50 (55%) in r²SCAN+rVV10, 0.35 (39%) in optB88-vdW and 0.16 (18%) in RPBE. On average rev-vdW-DF2 put the 7 from the gas 0.56 eV (77%) too low, the 5 splittings on the surface 0.29 eV (31%) too low and the 3 recombinations 0.28 eV (22%) too high. In rev-vdW-DF2, 29 differences between them of over 0.2 eV (0.87 on average) were 58% off, and 86% had the right sign. So rev-vdW-DF2 missed our pass mark (0.2 eV and 25%, with differences under 50% off and 85% right in sign). RPBE met it. Trends between faces are barely tested. No measured case had a halogen, a precursor or a large ligand, or was on Mo or a silicide.", "Against 9 binding energies of H, O and small molecules on Ru, Rh and Ir, derived from measurements, the mean absolute error was 0.33 eV (29% of the mean size) in rev-vdW-DF2, 0.49 (43%) in r²SCAN+rVV10, 0.33 (29%) in optB88-vdW and 0.29 (25%) in RPBE. In rev-vdW-DF2, all of them were too strong. RPBE's error is mostly that of NH₃ and two alkanes, which it binds too weakly or not at all. In rev-vdW-DF2, 7 differences between them of over 0.2 eV (0.61 on average) were 25% off, and 100% had the right sign. So rev-vdW-DF2 missed our pass mark (0.2 eV and 25%, with differences under 50% off and 85% right in sign). Trends between faces are barely tested. No measured case had a halogen, a precursor or a large ligand, or was on Mo or a compound."], "this_network": {"fragments": 99, "steps": {"with a saddle": 184, "with no saddle on their lowest proposed path": 4, "with an estimated top": 1, "dropped, since a fragment of theirs falls apart by itself": 1}, "layers": 17}, "how_steps_are_given": "Each functional's list is the reaction energy and the barrier (electronic, in eV), and log10 of the rate constant per second at 200, 300 and 400 °C. All are for the bare face, and count from reactants that lie apart, so crowding changes them. A rate is the constant times each reactant's coverage, and a landing's is for one site at its dose's pressure. The bonds and the prefactor are rev-vdW-DF2's, and the prefactor goes with the electronic barrier at 300 °C. The lists of fastest steps rank only scissions, chosen transfers and desorption, and not additions or most other reverse steps, which may be faster.", "cycle": {"simulation": "rev-vdW-DF2's at 325 °C", "outcome": "self-limited growth", "its last cycle's balance for each Ru atom, to two figures, without traces but with side reactions, which an endless supply of gas can make huge": "Ru(Me-amd)2(CO)2(g) + 3.4e+06 O3(g) → Ru(s) + 3.8 CO2(g) + 4 HCN(g) + 2.2 CO(g) + 6.9 H2(g) + 5e+06 O2(g) + 0.092 H2O(g)", "route": "One closed route along that cycle's net flows, for one unit of Ru. Others run beside it, so its net reaction needn't be the balance.", "net": {"reaction": "Ru(Me-amd)2(CO)2(g) + 8 O3(g) → Ru(s) + 4 CO2(g) + 4 HCN(g) + 2 CO(g) + 7 H2(g) + 8 O2(g)", "electronic energy, and free energy at 200, 300 and 400 °C with each gas at 1 bar, in eV": {"rev-vdW-DF2": [-16.77, -28.93, -31.11, -33.28], "r²SCAN+rVV10": [-19.45, -31.61, -33.79, -35.96], "optB88-vdW": [-17.53, -29.69, -31.87, -34.04], "RPBE": [-19.66, -31.82, -34.0, -36.17]}, "agreement": "The functionals agree on the sign at 300 °C, where they differ by up to 2.89 eV, or 9% of its mean size.", "by_other_methods": {"about": "Enthalpy at 298 K, partly from measurement. The gases and the solid's free atoms are in each method, in Gaussians, with rev-vdW-DF2's vibrations. The atoms condense by their elements' measured enthalpies of sublimation (CRC Handbook, 2000), and a compound forms from its elements in rev-vdW-DF2. It has no spin–orbit coupling, whose lowering of a heavy atom would put deposition further downhill. No rate or simulation uses it. Against the tabulated enthalpies of 12 reductions of gaseous halides and oxides by H₂, the mean absolute error was 0.46 eV (20% of the mean size) in ωB97M-V, 0.55 (23%) in ωB97M(2) and 0.35 (15%) in CCSD(T). So ωB97M-V missed our pass mark (0.5 eV and 15%). On the 26 reactions by which the slabs' methods were checked, the mean absolute error was 0.72 eV (21% of the mean size) in ωB97M-V, 0.85 (25%) in ωB97M(2) and 0.32 (9.4%) in CCSD(T). On the 3 that burn ligands, the mean absolute error was 1.68 eV (2.7% of the mean size) in ωB97M-V, 1.68 (2.7%) in ωB97M(2) and 0.32 (2.1%) in CCSD(T) (on the 1 that gave a value). No scored case had Rh or Ir.", "enthalpy_at_25_°C_eV": {"CCSD(T)": -22.8, "ωB97M-V": -25.02, "ωB97M(2)": -24.4}}}, "doses": [{"dose": "Ru(Me-amd)2(CO)2", "sum": "Ru(Me-amd)2(CO)2(g) → Ru(s) + 4 HCN(g) + 2 CO(g) + 7 H2(g) + 2 C2*", "steps": [{"step": "Ru(Me-amd)2(CO)2(g) → Ru(Me-amd)2(CO)2*", "rev-vdW-DF2": [-4.72, 0.0, 3.6, 3.6, 3.6], "r²SCAN+rVV10": [-5.53, 0.0, 3.6, 3.6, 3.6], "optB88-vdW": [-4.61, 0.0, 3.6, 3.6, 3.6], "RPBE": [-0.78, 0.0, 0.0, -1.4, -2.3]}, {"step": "Ru(Me-amd)2(CO)2* → Ru(Me-amd)(CO)2* + Me-amd*", "note": "Its top is the highest of several saddles.", "rev-vdW-DF2": [-0.67, 0.33, 10.3, 10.9, 11.4], "r²SCAN+rVV10": [-0.61, 0.4, 9.6, 10.3, 10.9], "optB88-vdW": [-0.58, 0.22, 11.4, 11.9, 12.2], "RPBE": [-0.78, 0.0, 13.0, 13.1, 13.1], "bonds_at_the_saddle": "Ru–N 2.71 Å", "log10_prefactor": 13.8}, {"step": "Ru(Me-amd)(CO)2* → Ru(Me-amd)(CO)* + CO*", "rev-vdW-DF2": [0.04, 0.51, 7.8, 8.8, 9.5], "r²SCAN+rVV10": [0.01, 0.49, 8.0, 9.0, 9.6], "optB88-vdW": [-0.08, 0.45, 8.4, 9.3, 9.9], "RPBE": [-0.53, 0.31, 9.9, 10.5, 10.9], "bonds_at_the_saddle": "Ru–O 2.88 Å", "log10_prefactor": 13.2}, {"step": "Ru(Me-amd)(CO)* → Ru(CO)* + Me-amd*", "rev-vdW-DF2": [0.25, 0.49, 8.0, 8.9, 9.6], "r²SCAN+rVV10": [0.22, 0.5, 7.9, 8.8, 9.4], "optB88-vdW": [0.31, 0.5, 8.0, 8.9, 9.5], "RPBE": [0.23, 0.44, 8.6, 9.4, 9.9], "bonds_at_the_saddle": "Ru–N 3.60 Å", "log10_prefactor": 13.2}, {"step": "Me-amd* → CH3NC(CH3)NCH2* + H*", "times": "2", "rev-vdW-DF2": [-0.42, 0.44, 10.0, 10.6, 11.1], "r²SCAN+rVV10": [-0.42, 0.48, 9.7, 10.3, 10.8], "optB88-vdW": [-0.33, 0.54, 9.0, 9.8, 10.4], "RPBE": [-0.32, 0.51, 9.3, 10.0, 10.5], "bonds_at_the_saddle": "C–H 1.50 Å", "log10_prefactor": 14.5}, {"step": "CH3NC(CH3)NCH2* → CH3NC(CH3)NCH* + H*", "times": "2", "rev-vdW-DF2": [-0.17, 0.47, 9.4, 10.0, 10.5], "r²SCAN+rVV10": [-0.23, 0.43, 9.7, 10.3, 10.8], "optB88-vdW": [-0.07, 0.56, 8.4, 9.2, 9.8], "RPBE": [-0.11, 0.51, 8.9, 9.7, 10.2], "bonds_at_the_saddle": "C–H 1.53 Å", "log10_prefactor": 14.1}, {"step": "CH3NC(CH3)NCH* → CH3NC(CH3)NC* + H*", "times": "2", "rev-vdW-DF2": [-0.12, 0.59, 8.0, 8.8, 9.5], "r²SCAN+rVV10": [-0.23, 0.51, 8.7, 9.5, 10.0], "optB88-vdW": [-0.08, 0.63, 7.4, 8.4, 9.1], "RPBE": [-0.24, 0.55, 8.4, 9.2, 9.7], "bonds_at_the_saddle": "C–H 1.45 Å", "log10_prefactor": 14.0}, {"step": "CH3NC(CH3)NC* → CH2NC(CH3)NC* + H*", "times": "2", "rev-vdW-DF2": [-0.36, 0.4, 10.1, 10.6, 10.9], "r²SCAN+rVV10": [-0.37, 0.43, 9.8, 10.3, 10.7], "optB88-vdW": [-0.26, 0.5, 9.0, 9.7, 10.2], "RPBE": [-0.19, 0.55, 8.5, 9.3, 9.8], "bonds_at_the_saddle": "C–H 1.55 Å", "log10_prefactor": 14.1}, {"step": "CH2NC(CH3)NC* → CHNC(CH3)NC* + H*", "times": "2", "rev-vdW-DF2": [-0.36, 0.27, 11.5, 11.8, 12.0], "r²SCAN+rVV10": [-0.37, 0.27, 11.5, 11.8, 12.0], "optB88-vdW": [-0.26, 0.36, 10.5, 10.9, 11.3], "RPBE": [-0.25, 0.36, 10.5, 11.0, 11.3], "bonds_at_the_saddle": "C–H 1.59 Å", "log10_prefactor": 14.1}, {"step": "CHNC(CH3)NC* → CNC(CH3)NC* + H*", "times": "2", "rev-vdW-DF2": [-0.25, 0.38, 10.2, 10.7, 11.0], "r²SCAN+rVV10": [-0.33, 0.17, 12.4, 12.5, 12.6], "optB88-vdW": [-0.22, 0.47, 9.2, 9.8, 10.3], "RPBE": [-0.37, 0.57, 8.1, 8.9, 9.6], "bonds_at_the_saddle": "C–H 1.50 Å", "log10_prefactor": 14.0}, {"step": "CNC(CH3)NC* → CNC(CH2)NC* + H*", "times": "2", "rev-vdW-DF2": [0.04, 0.83, 4.1, 5.4, 6.3], "r²SCAN+rVV10": [-0.16, 0.68, 5.8, 6.7, 7.5], "optB88-vdW": [0.24, 1.04, 2.0, 3.6, 4.8], "RPBE": [0.69, 1.44, -2.3, 0.1, 1.8], "bonds_at_the_saddle": "C–H 1.53 Å", "log10_prefactor": 12.7}, {"step": "CNC(CH2)NC* → CH2CNC* + CN*", "times": "2", "rev-vdW-DF2": [0.17, 1.08, 2.7, 4.6, 6.0], "r²SCAN+rVV10": [0.11, 1.14, 2.1, 4.1, 5.6], "optB88-vdW": [0.14, 1.07, 2.8, 4.7, 6.1], "RPBE": [0.07, 1.06, 2.9, 4.8, 6.2], "bonds_at_the_saddle": "N–C 2.01 Å", "log10_prefactor": 14.1}, {"step": "CH2CNC* → CH2C* + CN*", "times": "2", "rev-vdW-DF2": [-0.73, 0.45, 9.0, 9.8, 10.4], "r²SCAN+rVV10": [-0.88, 0.46, 8.9, 9.7, 10.3], "optB88-vdW": [-0.78, 0.44, 9.1, 9.9, 10.4], "RPBE": [-0.82, 0.43, 9.2, 10.0, 10.5], "bonds_at_the_saddle": "N–C 1.83 Å", "log10_prefactor": 13.8}, {"step": "Ru(CO)* → Ru* + CO*", "rev-vdW-DF2": [-0.19, 0.27, 10.0, 10.5, 10.9], "r²SCAN+rVV10": [-0.21, 0.27, 9.9, 10.5, 10.8], "optB88-vdW": [-0.22, 0.26, 10.1, 10.5, 10.9], "RPBE": [-0.22, 0.31, 9.6, 10.2, 10.6], "bonds_at_the_saddle": "Ru–C 2.84 Å", "log10_prefactor": 12.9}, {"step": "CH2C* → CHC* + H*", "times": "2", "rev-vdW-DF2": [-0.1, 0.81, 6.2, 7.5, 8.4], "r²SCAN+rVV10": [-0.18, 0.77, 6.6, 7.8, 8.7], "optB88-vdW": [0.03, 0.94, 4.8, 6.3, 7.4], "RPBE": [0.05, 0.93, 4.9, 6.4, 7.4], "bonds_at_the_saddle": "C–H 1.48 Å", "log10_prefactor": 14.6}, {"step": "CHC* → C2* + H*", "times": "2", "rev-vdW-DF2": [0.48, 1.31, 0.7, 2.9, 4.5], "r²SCAN+rVV10": [0.42, 1.31, 0.7, 2.9, 4.5], "optB88-vdW": [0.52, 1.35, 0.3, 2.6, 4.2], "RPBE": [0.55, 1.37, 0.0, 2.4, 4.0], "bonds_at_the_saddle": "C–H 1.60 Å", "log10_prefactor": 14.4}, {"step": "CN* + H* → HCN*", "times": "4", "rev-vdW-DF2": [0.1, 0.85, 4.3, 5.9, 7.0], "r²SCAN+rVV10": [0.2, 0.9, 3.7, 5.4, 6.6], "optB88-vdW": [0.11, 0.86, 4.2, 5.8, 6.9], "RPBE": [0.16, 0.84, 4.4, 6.0, 7.1], "bonds_at_the_saddle": "C–H 1.47 Å", "log10_prefactor": 13.4}, {"step": "HCN* → HCN(g)", "times": "4", "rev-vdW-DF2": [2.05, 2.05, -4.6, -0.9, 1.7], "r²SCAN+rVV10": [2.3, 2.3, -7.3, -3.1, -0.2], "optB88-vdW": [1.86, 1.86, -2.7, 0.7, 3.1], "RPBE": [1.21, 1.21, 4.3, 6.4, 8.0], "log10_prefactor": 17.1}, {"step": "CO* → CO(g)", "times": "2", "rev-vdW-DF2": [2.03, 2.03, -5.3, -1.7, 0.8], "r²SCAN+rVV10": [2.22, 2.22, -7.3, -3.4, -0.6], "optB88-vdW": [1.99, 1.99, -4.8, -1.3, 1.1], "RPBE": [1.65, 1.65, -1.2, 1.7, 3.7], "log10_prefactor": 16.2}, {"step": "2 H* → H2*, with no saddle by assumption", "times": "7", "note": "Many starts of H2* fell apart as they relaxed on the learned potential PET-MAD, so the simulation lets it split and rejoin with no saddle, beside any path that has one. DFT didn't test that.", "reaction_energy_eV": {"rev-vdW-DF2": 0.71, "r²SCAN+rVV10": 0.77, "optB88-vdW": 0.67, "RPBE": 0.66}}, {"step": "H2* → H2(g)", "times": "7", "rev-vdW-DF2": [0.52, 0.52, 9.1, 9.9, 10.5], "r²SCAN+rVV10": [0.69, 0.69, 7.3, 8.5, 9.3], "optB88-vdW": [0.44, 0.44, 9.9, 10.6, 11.1], "RPBE": [0.28, 0.28, 11.6, 12.0, 12.3], "log10_prefactor": 14.5}, {"step": "Ru* → Ru(s)", "reaction_energy_eV": {"rev-vdW-DF2": -1.34, "r²SCAN+rVV10": -1.37, "optB88-vdW": -1.26, "RPBE": -1.24}}]}, {"dose": "O3", "sum": "8 O3(g) + 2 C2* → 4 CO2(g) + 8 O2(g)", "steps": [{"step": "O3(g) → O2* + O*", "times": "8", "note": "No minimum was found for O3*, whose pieces stand for it.", "rev-vdW-DF2": [-5.37, 0.0, 5.1, 5.0, 5.0], "r²SCAN+rVV10": [-5.83, 0.0, 5.1, 5.0, 5.0], "optB88-vdW": [-5.46, 0.0, 5.1, 5.0, 5.0], "RPBE": [-4.38, 0.0, 5.1, 5.0, 5.0]}, {"step": "C2* + O* → CCO*", "times": "2", "rev-vdW-DF2": [0.15, 2.1, -9.1, -5.2, -2.5], "r²SCAN+rVV10": [0.38, 2.34, -11.6, -7.3, -4.2], "optB88-vdW": [0.06, 2.11, -9.2, -5.3, -2.5], "RPBE": [-0.3, 2.02, -8.3, -4.5, -1.9], "bonds_at_the_saddle": "C–O 1.78 Å", "log10_prefactor": 13.3}, {"step": "CCO* → CO* + C*", "times": "2", "rev-vdW-DF2": [-0.63, 0.38, 9.0, 9.6, 10.0], "r²SCAN+rVV10": [-0.81, 0.31, 9.7, 10.2, 10.6], "optB88-vdW": [-0.62, 0.43, 8.4, 9.2, 9.7], "RPBE": [-0.59, 0.44, 8.4, 9.1, 9.6], "bonds_at_the_saddle": "C–C 1.76 Å", "log10_prefactor": 13.0}, {"step": "O2* → O2(g)", "times": "8", "rev-vdW-DF2": [1.0, 1.0, 5.8, 7.5, 8.7], "r²SCAN+rVV10": [0.82, 0.82, 7.7, 9.1, 10.1], "optB88-vdW": [1.02, 1.02, 5.5, 7.3, 8.5], "RPBE": [0.36, 0.36, 12.6, 13.1, 13.1], "log10_prefactor": 16.3}, {"step": "C* + O* → CO*", "times": "2", "rev-vdW-DF2": [0.25, 2.28, -10.4, -6.1, -3.2], "r²SCAN+rVV10": [0.44, 2.51, -12.7, -8.1, -4.8], "optB88-vdW": [0.18, 2.3, -10.6, -6.3, -3.3], "RPBE": [-0.21, 2.21, -9.6, -5.5, -2.6], "bonds_at_the_saddle": "C–O 1.77 Å", "log10_prefactor": 13.9}, {"step": "CO* + O* → CO2*", "times": "4", "rev-vdW-DF2": [1.39, 1.67, -4.9, -1.8, 0.4], "r²SCAN+rVV10": [1.45, 1.85, -6.7, -3.3, -0.9], "optB88-vdW": [1.46, 1.68, -5.0, -1.9, 0.3], "RPBE": [1.5, 1.68, -4.9, -1.8, 0.3], "bonds_at_the_saddle": "O–C 1.69 Å", "log10_prefactor": 12.9}, {"step": "CO2* → CO2(g)", "times": "4", "rev-vdW-DF2": [0.5, 0.5, 10.9, 11.8, 12.4], "r²SCAN+rVV10": [0.74, 0.74, 8.3, 9.7, 10.6], "optB88-vdW": [0.45, 0.45, 11.4, 12.2, 12.8], "RPBE": [-0.37, 0.0, 13.0, 13.1, 13.1], "log10_prefactor": 16.2}]}]}, "competing_reactions": {"fastest_steps_of_each_reactant_and_ligand": {"Ru(Me-amd)2(CO)2*": [{"step": "Ru(Me-amd)2(CO)2* → Ru(Me-amd)(CO)2* + Me-amd*", "values": "as above"}, {"step": "Ru(Me-amd)2(CO)2* → Ru(Me-amd)2(CO)* + CO*", "rev-vdW-DF2": [-0.34, 0.25, 10.2, 10.6, 10.9], "r²SCAN+rVV10": [-0.25, 0.33, 9.3, 9.9, 10.3], "optB88-vdW": [-0.28, 0.25, 10.2, 10.6, 10.9], "RPBE": [-0.29, 0.36, 9.1, 9.7, 10.1], "bonds_at_the_saddle": "Ru–C 2.19 Å", "log10_prefactor": 12.8}, {"step": "Ru(Me-amd)2(CO)2* → Ru(CH3NC(CH3)NCH2)(Me-amd)(CO)2* + H*", "rev-vdW-DF2": [-0.48, 0.41, 9.9, 10.5, 10.9], "r²SCAN+rVV10": [-0.49, 0.45, 9.4, 10.1, 10.6], "optB88-vdW": [-0.4, 0.49, 9.0, 9.7, 10.3], "RPBE": [-0.42, 0.46, 9.3, 10.0, 10.5], "bonds_at_the_saddle": "C–H 1.45 Å", "log10_prefactor": 14.1}, {"step": "Ru(Me-amd)2(CO)2* → Ru(Me-amd)2(CO)2(g)", "rev-vdW-DF2": [4.72, 4.72, -25.3, -16.6, -10.4], "r²SCAN+rVV10": [5.53, 5.53, -33.9, -23.7, -16.5], "optB88-vdW": [4.61, 4.61, -24.2, -15.6, -9.6], "RPBE": [0.78, 0.78, 13.0, 13.1, 13.1], "log10_prefactor": 24.9}], "Me-amd*": [{"step": "Me-amd* → CH3NC(CH3)NCH2* + H*", "values": "as above"}, {"step": "Me-amd* + O* → CH3NC(CH3)NCH2* + OH*", "rev-vdW-DF2": [0.31, 1.34, 0.3, 2.5, 4.1], "r²SCAN+rVV10": [0.38, 1.42, -0.6, 1.8, 3.5], "optB88-vdW": [0.36, 1.42, -0.6, 1.8, 3.5], "RPBE": [0.35, 1.41, -0.5, 1.9, 3.6], "bonds_at_the_saddle": "C–H 1.45 Å, H–O 1.26 Å", "log10_prefactor": 14.3}], "CO*": [{"step": "CO* → CO(g)", "values": "as above"}, {"step": "CO* → C* + O*", "rev-vdW-DF2": [-0.25, 2.03, -8.7, -5.1, -2.5], "r²SCAN+rVV10": [-0.44, 2.07, -9.1, -5.4, -2.8], "optB88-vdW": [-0.18, 2.13, -9.8, -5.9, -3.2], "RPBE": [0.21, 2.42, -12.9, -8.5, -5.4], "bonds_at_the_saddle": "C–O 1.77 Å", "log10_prefactor": 12.8}]}, "the_precursor_alone": {"about": "One dose and purge of the precursor on the clean face at 400 °C, in rev-vdW-DF2's simulation.", "gases_given_off_less_taken_up_per_nm2": {"H2(g)": 21, "HCN(g)": 12, "CO(g)": 6.1, "Ru(Me-amd)2(CO)2(g)": -3.0, "C2H2(g)": 0.016}, "left_on_each_nm2": {"C2*": 5.8, "C*": 0.15, "CHC*": 0.15, "CH*": 0.098}, "one_of_its_routes": "Ru(Me-amd)2(CO)2(g) → Ru(s) + 4 HCN(g) + 2 CO(g) + 7 H2(g) + 2 C2*", "steps": [{"step": "Ru(Me-amd)2(CO)2(g) → Ru(Me-amd)2(CO)2*", "values": "as above"}, {"step": "Ru(Me-amd)2(CO)2* → Ru(Me-amd)(CO)2* + Me-amd*", "values": "as above"}, {"step": "Ru(Me-amd)(CO)2* → Ru(Me-amd)(CO)* + CO*", "values": "as above"}, {"step": "Ru(Me-amd)(CO)* → Ru(CO)* + Me-amd*", "values": "as above"}, {"step": "Me-amd* → CH3NC(CH3)NCH2* + H*", "times": "2", "values": "as above"}, {"step": "CH3NC(CH3)NCH2* → CH3NC(CH3)NCH* + H*", "times": "2", "values": "as above"}, {"step": "CH3NC(CH3)NCH* → CH3NC(CH3)NC* + H*", "times": "2", "values": "as above"}, {"step": "CH3NC(CH3)NC* → CH2NC(CH3)NC* + H*", "times": "2", "values": "as above"}, {"step": "CH2NC(CH3)NC* → CHNC(CH3)NC* + H*", "times": "2", "values": "as above"}, {"step": "CHNC(CH3)NC* → CNC(CH3)NC* + H*", "times": "2", "values": "as above"}, {"step": "CNC(CH3)NC* → CNC(CH2)NC* + H*", "times": "2", "values": "as above"}, {"step": "CNC(CH2)NC* → CH2CNC* + CN*", "times": "2", "values": "as above"}, {"step": "CH2CNC* → CH2C* + CN*", "times": "2", "values": "as above"}, {"step": "Ru(CO)* → Ru* + CO*", "values": "as above"}, {"step": "CH2C* → CHC* + H*", "times": "2", "values": "as above"}, {"step": "CHC* → C2* + H*", "times": "2", "values": "as above"}, {"step": "CN* + H* → HCN*", "times": "4", "values": "as above"}, {"step": "HCN* → HCN(g)", "times": "4", "values": "as above"}, {"step": "CO* → CO(g)", "times": "2", "values": "as above"}, {"step": "2 H* → H2*, with no saddle by assumption", "times": "7", "values": "as above"}, {"step": "H2* → H2(g)", "times": "7", "values": "as above"}, {"step": "Ru* → Ru(s)", "values": "as above"}]}, "by_thermodynamics": {"about": "Each reactant's most favourable overall reaction by itself or with the film, whatever its rate, among the calculated solids and this network's gases, by rev-vdW-DF2's free energy at 300 °C.", "Ru(Me-amd)2(CO)2": {"reaction": "Ru(Me-amd)2(CO)2(g) → Ru(s) + 9/2 C(s) + CO2(g) + 2 N2(g) + 9/2 CH4(g)", "electronic energy, and free energy at 200, 300 and 400 °C with each gas at 1 bar, in eV": {"rev-vdW-DF2": [-3.36, -7.7, -8.5, -9.28], "r²SCAN+rVV10": [-3.4, -7.74, -8.54, -9.33], "optB88-vdW": [-3.38, -7.72, -8.52, -9.3], "RPBE": [-4.24, -8.58, -9.38, -10.17]}, "agreement": "The functionals agree on the sign at 300 °C, where they differ by up to 0.88 eV, or 10% of its mean size."}, "O3": {"reaction": "3/2 Ru(s) + O3(g) → 3/2 RuO2(s)", "electronic energy, and free energy at 200, 300 and 400 °C with each gas at 1 bar, in eV": {"rev-vdW-DF2": [-6.59, -5.51, -5.3, -5.09], "r²SCAN+rVV10": [-7.4, -6.32, -6.11, -5.9], "optB88-vdW": [-7.05, -5.96, -5.75, -5.54], "RPBE": [-5.23, -4.15, -3.94, -3.73]}, "agreement": "The functionals agree on the sign at 300 °C, where they differ by up to 2.17 eV, or 41% of its mean size."}}, "decomposition_in_the_gas": {"method": "Single points in Gaussian bases in our DFT code, on PBE0-D3(BJ) structures, for the single steps that a search with the learned potential OrbMol-v2 found likeliest. Saddles have transition-state theory's rates, and bonds that break without one a ceiling, from rejoining at every collision. The rates are for 10 Pa of the vapour in 100 Pa of N2, and are forward ones alone, so less is lost where the products rejoin. Surfaces, chains and routes of several steps aren't counted, and can be far faster. Against 5 measured rates of silanes' and aluminium alkyls' eliminations at high pressure, the rates were off by a mean factor of 18.1 in ωB97M-V, 19.8 in PBE0-D3(BJ) and 86.0 in r²SCAN-D4. As free-energy barriers, in ωB97M-V, 8 differences between them of over 0.2 eV (0.68 on average) were 29% off, and 100% had the right sign. So ωB97M-V missed our pass mark (tenfold, with differences under 50% off and 85% right in sign). No transition metal's rate was checked, nor the slowing at low pressure. These rates aren't in the simulation.", "Ru(Me-amd)2(CO)2": {"fastest_at_400_°C": "Ru(Me-amd)2(CO)2 → Ru(Me-amd)2(CO) + CO", "log10 of a ceiling on the calculated channels' forward rate per second at 200, 300 and 400 °C": {"ωB97M-V": [0.5, 3.6, 5.7], "PBE0-D3(BJ)": [-1.7, 1.6, 4.0], "r²SCAN-D4": [-1.7, 2.1, 3.8], "ωB97M(2)": [-1.5, 2.0, 4.4], "CCSD(T)": [-0.5, 2.7, 5.0]}}, "O3": {"fastest_at_400_°C": "O3 → O2 + O", "log10 of a ceiling on the calculated channels' forward rate per second at 200, 300 and 400 °C": {"ωB97M-V": [0.5, 1.8, 2.7], "PBE0-D3(BJ)": [0.5, 1.8, 2.7], "r²SCAN-D4": [-1.4, 0.2, 1.4], "ωB97M(2)": [0.3, 1.6, 2.5], "CCSD(T)": [-1.6, 0.1, 1.3]}}}}, "simulated_growth": {"about": "Simulated every 25 °C. Growth is the metal's atoms a nm² in the last cycle, and counts from 0.15. It's unlimited, as in chemical vapour deposition, if it's over 30 or if a dose of the precursor by itself still deposits over a quarter as much after 200 to 1,900 s of it, on the shared steps, which lack any traps or routes that this cycle's add. That deposit may then still be changing, by tenfold or more. What one reactant deposits otherwise is named at about that share, and etching is a net loss of the metal. Such rates assume an endless supply of gas. Self-limited growth needn't be saturated, since the cycle may clear the residues that stop a reactant by itself. A window is where growth is self-limited, the metal's share of the deposit is within 9 at.% of the film's, the precursor doesn't go on depositing with its residues, and no foreign solid is named. One is named only if it's favoured at the end of every dose (in unlimited growth, of the precursor's), among the elements and the incomplete set of compounds, nearly all binary, that were calculated. The face also has to hold over one atom a nm² of each of its foreign elements, even if only in whole ligands, so a solid may be favoured within a window too. Of several, the one that gains most for each of its atoms is named, though another may be more stable. Where the cycles swing, and no solid passes that test in all of them, one that passes it in over half of them is named. Wherever growth passed those tests as self-limited, up to five cycles were also run with the precursor's dose 100 times as long, and likewise with that of any co-reactant with Al or Zn. The precursor's part of a deposit is its metal, and that co-reactant's is all the rest. Unless that part was then under 4.5 atoms a nm², or under 7.5 times the usual growth, whole runs followed with the dose 10 and 100 times as long, and one that swings gives its mean. A rise from one length to the next is steep if each usual dose's length adds over 0.15 atoms a nm², and over a quarter of the usual growth. Growth doesn't count as self-limited where that part passes 45 atoms a nm² (80 for the precursor on a metal, with a co-reactant of Si or B, or with one of Al or Zn where the precursor alone deposits under 0.15) with or after a steep rise, even if it then levels off. Where the hundredfold dose gave under 45, but over 13.5 and over 22.5 times the usual growth, a dose 1,000 times as long was run too, which counts only if its own rise is steep. All those runs start from the clean face, which a longer dose can poison sooner, so a rise can be missed. The amounts are given up to 400 °C, and not for the further runs. All four functionals put every checked deposition from a halide, a carbonyl or RuO4 too far uphill, by about half of its enthalpy's mean size, so a lack of growth, or etching, may be false even where they agree.", "doubt": "As the precursor lands, a ligand already lets go of much of its hold on the metal, so its binding includes that, and its first barriers aren't those of the whole molecule. Whether a search finds such a form is partly chance, and can make similar precursors' binding differ by over 2 eV. The precursor's carbon has no sink in the model's main runs, so any that stays shuts the face, and limits the growth by assumption. A lack of deposition by the precursor alone, or a window's upper end, is therefore no sign that it's stable. In the other limit, if its carbon can also become graphite with no barrier, which may be too easy, the precursor alone first goes on depositing at 175 °C in rev-vdW-DF2. Only bare C atoms and chains become graphite, so any other fragments can jam the face, and delay that by over 100 K. Up to 400 °C the film is etched as RuO4 in only some functionals (350 to 400 °C in RPBE), so that may be their error. Whether rev-vdW-DF2 has a window rests on which adsorbates are assumed to crowd each other.", "rev-vdW-DF2": {"outcomes": {"50 to 175 °C": "no growth of Ru, with solid RuO2 favoured", "200 °C": "self-limited growth, with solid RuO2 favoured", "225 to 650 °C": "self-limited growth"}, "°C": [100, 150, 200, 250, 300, 350, 400], "Ru in a cycle": [0, 0, 0.86, 3.6, 4.3, 4.7, 5.2], "Ru from the precursor alone, with no sink for its carbon": [0, 0.017, 0, 0, 0, 0, 0], "Ru from the precursor alone, if its residues can form solids, and its carbon graphite, with no barrier": [0, 0.079, 0.54, 6.2, 36, 13, 52], "earlier_cycles_that_did_grow_where_the_last_doesn't,_if_ten_or_more": {"150 °C": 27, "175 °C": 16}, "C left in broken ligands by its first dose": [12, 14, 12, 13, 13, 12, 12], "at_175_°C_where_the_cycles_give_no_growth": {"left_on_each_nm2": {"O*": 16, "N*": 4.5, "RuO(Me-amd)*": 0.84, "NO*": 0.12}, "most_limiting_step": "The face is still slowly filling with C, N and O, of which the doses remove less than they bring."}}, "r²SCAN+rVV10": {"outcomes": {"50 to 150 °C": "no growth of Ru, with solid RuO2 favoured", "175 to 225 °C": "self-limited growth, with solid C favoured", "250 to 650 °C": "self-limited growth"}, "°C": [100, 150, 200, 250, 300, 350, 400], "Ru in a cycle": [0, 0, 0.89, 1.3, 3.8, 4.9, 5.2], "Ru from the precursor alone, with no sink for its carbon": [0, 0, 0.011, 0, 0, 0, 0], "Ru from the precursor alone, if its residues can form solids, and its carbon graphite, with no barrier": [0, 0, 0.25, 0.6, 3.6, 13, 56], "still_changing_in_the_last_cycle": "175 °C", "where_the_layer_swings_from_cycle_to_cycle_so_that_the_last_ones'_mean_is_given": "225 °C", "C left in broken ligands by its first dose": [12, 12, 15, 12, 13, 13, 12], "at_150_°C_where_the_cycles_give_no_growth": {"left_on_each_nm2": {"O*": 16, "CNC(CH2)NC*": 3.7, "H*": 0.66, "N*": 0.086}, "most_limiting_step": "CNC(CH2)NC* → CH2CNC* + CN*, in the dose and purge of O3. Its barrier on the bare face is 1.14 eV. Made ten times faster both ways, it raises the growth a few cycles later from 0.0016 to 0.012, the most of 33 tried that pile up no residue. Over the last 20 of 200 more cycles the mean growth is 0.013 with that haste, and 0.0015 without."}}, "optB88-vdW": {"outcomes": {"50 to 150 °C": "no growth of Ru, with solid RuO2 favoured", "175 °C": "self-limited growth, with solid C favoured", "200 °C": "self-limited growth, with solid RuO2 favoured", "225 to 650 °C": "self-limited growth"}, "°C": [100, 150, 200, 250, 300, 350, 400], "Ru in a cycle": [0, 0, 1.1, 3.5, 4.4, 4.8, 5.2], "Ru from the precursor alone, with no sink for its carbon": [0, 0.0065, 0, 0, 0, 0, 0], "Ru from the precursor alone, if its residues can form solids, and its carbon graphite, with no barrier": [0, 0.017, 0.71, 3.5, 60, 620, 3600], "C left in broken ligands by its first dose": [12, 15, 9.5, 13, 12, 12, 12], "at_150_°C_where_the_cycles_give_no_growth": {"left_on_each_nm2": {"O*": 16, "RuO(Me-amd)*": 1.9, "CNC(CH2)NC*": 0.067}, "most_limiting_step": "None was found within a few cycles, but making Ru(Me-amd)(CO)* → Ru(CO)* + Me-amd* ten times faster both ways helps later. Over the last 20 of 200 more cycles the mean growth is 0.0012 with that haste, and 0.00021 without. No other step was followed so long."}}, "RPBE": {"outcomes": {"50 to 325 °C": "no growth of Ru, with solid RuO2 favoured", "350 to 650 °C": "etching"}, "°C": [100, 150, 200, 250, 300, 350, 400], "Ru in a cycle": [0, 0, 0, 0, 0, -1.0, -1.1], "Ru from the precursor alone, with no sink for its carbon": [0, 0, 0, 0, 0, 0, 0], "Ru from the precursor alone, if its residues can form solids, and its carbon graphite, with no barrier": [0, 0, 0, 0, 0, 0, 0], "C left in broken ligands by its first dose": [3.2, 3.2, 2.6, 2.3, 1.2, 0.72, 0.45], "at_325_°C_where_the_cycles_give_no_growth": {"left_on_each_nm2": {"O*": 14, "N*": 1.5}}}, "rev-vdW-DF2, if every adsorbate crowds every other": {"50 to 225 °C": "no growth of Ru, with solid RuO2 favoured", "250 to 275 °C": "no growth of Ru, with solid C favoured", "300 °C": "no growth of Ru, with solid RuO2 favoured", "325 to 475 °C": "self-limited growth, with solid C favoured", "500 to 525 °C": "no growth of Ru, with solid RuO2 favoured", "550 to 650 °C": "etching"}}, "one_simulated_cycle": {"about": "Cycle 3 of rev-vdW-DF2's simulation at 325 °C, on each nm². Only the largest amounts are given.", "doses": [{"dose": "Ru(Me-amd)2(CO)2", "gases_given_off_less_taken_up": {"H2(g)": 30, "HCN(g)": 19, "CO(g)": 10, "CO2(g)": 5.4, "Ru(Me-amd)2(CO)2(g)": -4.6, "H2O(g)": 0.36}, "left_after_its_purge": {"O*": 3.5, "C2*": 3.3, "CHC*": 2.0, "CH*": 1.4, "C*": 0.12}}, {"dose": "O3", "gases_given_off_less_taken_up": {"O2(g)": 23000000, "O3(g)": -16000000, "CO2(g)": 12, "H2(g)": 1.6, "H2O(g)": 0.069}, "left_after_its_purge": {"O*": 16}}]}, "simulated_window_up_to_400_°C": {"rev-vdW-DF2": "225 to 400 °C", "r²SCAN+rVV10": "250 to 400 °C", "optB88-vdW": "225 to 400 °C", "RPBE": "none", "agreement": "The functionals disagree on whether there is one.", "rev-vdW-DF2, if every adsorbate crowds every other": "none", "what the precursor's own deposition leaves of each window if its carbon can also become graphite with no barrier": {"rev-vdW-DF2": "none", "r²SCAN+rVV10": "none", "optB88-vdW": "none"}, "caveat": "Within rev-vdW-DF2's window, a long dose of the precursor by itself favours solid C. It might go on decomposing on that solid, which the model can't show, so a real window may end far lower.", "solids_within_a_cycle": "At 325 °C rev-vdW-DF2 favours solid C after Ru(Me-amd)2(CO)2, by 1.00 eV an atom; and RuO2 after O3, by 0.78 eV an atom. The model keeps such atoms on top, for another dose to remove, so a real film may be less pure, or that solid.", "self-limited growth, without the window's other conditions": {"rev-vdW-DF2": "200 to 400 °C", "r²SCAN+rVV10": "175 to 400 °C", "optB88-vdW": "175 to 400 °C", "RPBE": "none"}}}